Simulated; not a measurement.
{"formula": "Ba2PrRuO6", "space_group": "C2/m", "property": "infrared spectrum", "method": {"name": "r²SCAN, from the harmonic vibrations at Γ and the Born charges, with those charges from Berry phases, and with the electronic permittivity in HSE06", "program": "our DFT code", "known_error": "In our tests of r²SCAN on 200 measured infrared and Raman lines of 41 crystals, half of the frequencies were within 1.6% and nine in ten within 7%, soft ones worst, but no intensity was compared with a measurement; none of those tests used our PAW files with 4f in the core or was on a magnet."}, "notes": ["By symmetry, the optical modes are 7Ag + 5Bg, seen in Raman spectra alone; and 6Au + 9Bu, seen in infrared spectra alone.", "Only a few kinds of bond are examined in naming a mode's motion, so it may also stretch others.", "The lines are at their harmonic, transverse frequencies. Stability away from Γ wasn't calculated. Intensities are areas, averaged over directions and for a mole of the formula as it's written. A relative one has the largest as 100, and is null where symmetry forbids the line. Brackets give the direction of the field that is absorbed. Only the main shares of the kinetic energy are given.", "The remaining notes are on the crystal's structure and ground state.", "Pr is calculated as trivalent, with its 4f electrons held in the core, so their moment and levels are left out. Its PAW file is pslibrary's, regenerated with an added f projector that was set by agreement with VASP.", "Pr's filled 4f level can really lie above the anions' bands, and narrow the gap greatly.", "r²SCAN can choose the wrong magnetic order, or give one to a crystal that really has none."], "caution": "Some of these results are doubtful; see the notes after them.", "structure": {"cell": {"a": 10.426, "b": 6.018, "c": 6.074, "beta": 125.27}, "sites": [["Ba", "4i", 0.2482, 0, 0.7453], ["Pr", "2a", 0, 0, 0], ["Ru", "2d", 0, 0.5, 0.5], ["O", "4i", 0.273, 0, 0.2243], ["O", "8j", 0.0258, 0.2707, 0.2998]], "relaxed_in": "r²SCAN", "starting_structure": "a calculated one from the Materials Project"}, "values": {"infrared_active_lines": 15, "strongest_line_cm-1": 508, "its_intensity_km_per_mol": 2673, "total_intensity_km_per_mol": 13657, "highest_polar_longitudinal_frequency_cm-1": 709, "lines": [{"frequency_cm-1": 40, "symmetry": "Bg", "relative_intensity": null, "raman_active": true, "kinetic_energy": "O 100%", "motion": "turns RuO₆ groups"}, {"frequency_cm-1": 49, "symmetry": "Bg", "relative_intensity": null, "raman_active": true, "kinetic_energy": "O 95%", "motion": "turns RuO₆ groups"}, {"frequency_cm-1": 95, "symmetry": "Bg", "relative_intensity": null, "raman_active": true, "kinetic_energy": "Ba 94%"}, {"frequency_cm-1": 95, "symmetry": "Ag", "relative_intensity": null, "raman_active": true, "kinetic_energy": "Ba 99%"}, {"frequency_cm-1": 99, "symmetry": "Au (∥ b)", "relative_intensity": 12, "raman_active": false, "kinetic_energy": "Ba 54%, O 21%"}, {"frequency_cm-1": 100, "symmetry": "Ag", "relative_intensity": null, "raman_active": true, "kinetic_energy": "Ba 93%"}, {"frequency_cm-1": 102, "symmetry": "Bu (⊥ b)", "relative_intensity": 11, "raman_active": false, "kinetic_energy": "Ba 54%, O 19%"}, {"frequency_cm-1": 112, "symmetry": "Bu (⊥ b)", "relative_intensity": 9, "raman_active": false, "kinetic_energy": "Ba 55%, O 16%"}, {"frequency_cm-1": 137, "symmetry": "Ag", "relative_intensity": null, "raman_active": true, "kinetic_energy": "O 93%", "motion": "turns RuO₆ groups"}, {"frequency_cm-1": 182, "symmetry": "Au (∥ b)", "relative_intensity": 30, "raman_active": false, "kinetic_energy": "Pr 61%, O 31%"}, {"frequency_cm-1": 184, "symmetry": "Bu (⊥ b)", "relative_intensity": 31, "raman_active": false, "kinetic_energy": "Pr 61%, O 31%"}, {"frequency_cm-1": 187, "symmetry": "Bu (⊥ b)", "relative_intensity": 36, "raman_active": false, "kinetic_energy": "Pr 59%, O 32%"}, {"frequency_cm-1": 230, "symmetry": "Au (∥ b)", "relative_intensity": 0, "raman_active": false, "kinetic_energy": "O 100%", "motion": "bends RuO₆ groups"}, {"frequency_cm-1": 245, "symmetry": "Au (∥ b)", "relative_intensity": 0, "raman_active": false, "kinetic_energy": "O 99%", "motion": "bends RuO₆ groups"}, {"frequency_cm-1": 262, "symmetry": "Bu (⊥ b)", "relative_intensity": 0, "raman_active": false, "kinetic_energy": "O 98%", "motion": "bends RuO₆ groups"}, {"frequency_cm-1": 340, "symmetry": "Au (∥ b)", "relative_intensity": 26, "raman_active": false, "kinetic_energy": "Ru 56%, O 41%", "motion": "bends RuO₆ groups"}, {"frequency_cm-1": 344, "symmetry": "Bu (⊥ b)", "relative_intensity": 28, "raman_active": false, "kinetic_energy": "Ru 54%, O 43%", "motion": "bends RuO₆ groups"}, {"frequency_cm-1": 347, "symmetry": "Bu (⊥ b)", "relative_intensity": 32, "raman_active": false, "kinetic_energy": "Ru 52%, O 44%", "motion": "bends RuO₆ groups"}, {"frequency_cm-1": 348, "symmetry": "Bg", "relative_intensity": null, "raman_active": true, "kinetic_energy": "O 99%", "motion": "bends RuO₆ groups"}, {"frequency_cm-1": 351, "symmetry": "Ag", "relative_intensity": null, "raman_active": true, "kinetic_energy": "O 99%", "motion": "bends RuO₆ groups"}, {"frequency_cm-1": 360, "symmetry": "Ag", "relative_intensity": null, "raman_active": true, "kinetic_energy": "O 100%", "motion": "bends RuO₆ groups"}, {"frequency_cm-1": 508, "symmetry": "Au (∥ b)", "relative_intensity": 100, "raman_active": false, "kinetic_energy": "O 93%", "motion": "stretches Ru–O antisymmetrically"}, {"frequency_cm-1": 509, "symmetry": "Bu (⊥ b)", "relative_intensity": 98, "raman_active": false, "kinetic_energy": "O 93%", "motion": "stretches Ru–O antisymmetrically"}, {"frequency_cm-1": 516, "symmetry": "Bu (⊥ b)", "relative_intensity": 95, "raman_active": false, "kinetic_energy": "O 93%", "motion": "stretches Ru–O antisymmetrically"}, {"frequency_cm-1": 555, "symmetry": "Bg", "relative_intensity": null, "raman_active": true, "kinetic_energy": "O 100%", "motion": "stretches Ru–O antisymmetrically"}, {"frequency_cm-1": 561, "symmetry": "Ag", "relative_intensity": null, "raman_active": true, "kinetic_energy": "O 100%", "motion": "stretches Ru–O antisymmetrically"}, {"frequency_cm-1": 755, "symmetry": "Ag", "relative_intensity": null, "raman_active": true, "kinetic_energy": "O 100%", "motion": "stretches Ru–O symmetrically"}]}, "ground_state": {"method": "r²SCAN", "program": "our DFT code", "energy_above_hull_meV_per_atom": 0, "magnetic_order_without_4f_moments": "antiferromagnetic"}, "notes_on_the_results": {"notes": ["The field's k-mesh was a little too coarse. So HSE06's response is corrected by half of the change that PBEsol+U shows from that mesh to a converged one, since HSE06's electronic permittivity changed by about that share in our tests. Uncorrected, the mean electronic permittivity is 5.00. In our tests HSE06's electronic permittivity was 5% below the measured one in MnO, and 7 to 25% below PBEsol+U's in four oxides.", "The second strongest line, at 509 cm⁻¹, is 98% as strong as the strongest, so a small error could make them change places.", "The Born charges, as means over directions and each element's atoms, are 2.70 for Ba, 5.55 for Pr, 6.23 for Ru and −2.86 for O. A line's dipole needn't follow from the mean Born charges, since their principal values run from −5.04 to −1.72 for O.", "The remaining notes are on the crystal's structure and ground state.", "The crystal's relaxation began in space group P2_1/c with 20 atoms in the primitive cell, and ended within 0.03 Å of the higher symmetry of space group C2/m.", "Without a U, the gap in r²SCAN of a compound with moments on an open d shell can be several times too narrow.", "The ground state leaves out spin–orbit coupling, which is strong on Ru, and can change or remove the moments, and with them the order and any gap."]}, "run_times": {"this_property": ["Our DFT code, r²SCAN finite-difference Γ-point phonons with their ground state (20 atoms, 72 k-points, spin-polarised): 65 min on 16 vCPUs (Intel Xeon).", "Our DFT code, r²SCAN single point with Berry-phase polarisation, 31 runs (20 atoms, 180 k-points, spin-polarised): 25 s to 3.1 min each on 16 vCPUs, summing to 38 min.", "Our DFT code, HSE06 single point (20 atoms, 36 k-points, spin-polarised): 5.3 min on 16 vCPUs (AMD EPYC).", "Our DFT code, HSE06 DFPT permittivity and Born charges with their ground state (20 atoms, 36 k-points, spin-polarised): 54 min on 32 vCPUs (Intel Xeon).", "Our DFT code, PBEsol+U single point (20 atoms, 36 k-points, spin-polarised): 35 s on 4 vCPUs (Intel Xeon).", "Our DFT code, PBEsol+U single point (20 atoms, 108 k-points, spin-polarised): 88 s on 16 vCPUs (Intel Xeon).", "Our DFT code, PBEsol+U single point with band energies, 2 runs (20 atoms, 108 k-points, spin-polarised): 19 s (bands at 29 k-points) and 29 s (bands at 147 k-points) on 16 vCPUs (AMD EPYC).", "Our DFT code, PBEsol+U DFPT permittivity and Born charges with their ground state (20 atoms, 36 k-points, spin-polarised): 77 s on 16 vCPUs (AMD EPYC).", "Our DFT code, PBEsol+U DFPT permittivity and Born charges with their ground state (20 atoms, 72 k-points, 288-point k-mesh for the field's response in a reduced basis, spin-polarised): 7.4 min on 32 vCPUs (Intel Xeon).", "Together these used 62 vCPU-hours."]}}